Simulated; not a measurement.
{"formula": "La4N2Te2Se", "space_group": "C2/m", "property": "orbital make-up of the electronic states", "method": {"name": "r²SCAN+rVV10, with Löwdin's projections of the states", "program": "our DFT code", "known_error": "In our tests on 61 crystals, our DFT code and VASP agreed within 0.05 eV on a centre and 1 point on a share nine times in ten, but another choice of orbitals often changes a share by 10 to 60% of itself, and typically moves a centre by 0.1 eV, or by 0.3 for an early metal's d and 0.7 for a metal's p."}, "notes": ["Our DFT code projects the states on free atoms' orbitals, made orthogonal by Löwdin's method, and our own script averages over energy, so counts and shares are approximate.", "A shell's centre is the mean energy of the middle 80% of its filled states, over all its element's atoms, and its marks are the means around their 10% and 90% points. Its count includes its share of the bonds, so a formally empty shell has one too.", "What a shell has below the lowest energy that is counted, as in the 2s bands of N, O and F, is left out, so its count can be short.", "Energies are from the valence-band top, and states are counted down to −12 eV, or −17 for Te 5s. A shell may have gaps between its marks, so its centre is a mean and needn't be a level. Weight in a distant band can pull a mark far out, and the centre too.", "The shares of the highest filled and the lowest empty state are means over any states that are degenerate with them. Those within 0.3 eV can differ, since a flatter band nearby can outweigh that state.", "The rest of the states lies in shells that aren't named, such as most elements' outer s, or in no orbital, as between the atoms. Most metals' empty p shells aren't projected on, so their neighbours' counts and shares take in part of that weight.", "The d shell of La is wide enough to take in part of the neighbours' states, so its weight in the filled states can be too high.", "The f shell of La is empty in the free atom, so its count is mixed in from other states, and its weight in the filled states depends much on the projection.", "r²SCAN puts the empty f levels of La too low, so their share of the lowest empty states can be too high.", "These states are calculated without spin–orbit coupling, which would split Se 4p and Te 5p.", "The remaining notes are on the crystal's structure and ground state.", "Without spin–orbit coupling, a narrow gap in r²SCAN+rVV10 of a compound of Sb, Te, Hg or Tl can be too wide as well as too narrow."], "values": {"filled_shells": {"La 5d": {"electrons_per_atom": 1.7, "centre_eV": -2.33, "lower_mark_eV": -8.0, "upper_mark_eV": -1.0}, "La 4f": {"electrons_per_atom": 0.2, "centre_eV": -1.25, "lower_mark_eV": -4.5, "upper_mark_eV": -0.4}, "N 2p": {"electrons_per_atom": 3.8, "centre_eV": -1.45, "lower_mark_eV": -2.3, "upper_mark_eV": -0.6}, "Te 5s": {"electrons_per_atom": 1.7, "centre_eV": -9.99, "lower_mark_eV": -10.3, "upper_mark_eV": -9.6}, "Te 5p": {"electrons_per_atom": 4.6, "centre_eV": -1.56, "lower_mark_eV": -2.8, "upper_mark_eV": -0.5}, "Se 4p": {"electrons_per_atom": 4.5, "centre_eV": -2.67, "lower_mark_eV": -3.3, "upper_mark_eV": -1.1}}, "shares_within_0.3_eV_of_the_valence_band_top_percent": {"Te 5p": 56, "N 2p": 22, "La 4f": 8, "Se 4p": 6, "La 5d": 5, "the rest": 4}, "shares_within_0.3_eV_of_the_conduction_band_bottom_percent": {"La 5d": 85, "Te 5p": 4, "La 4f": 4, "N 2p": 2, "Se 4p": 1, "the rest": 5}, "shares_of_the_highest_filled_state_percent": {"Te 5p": 49, "N 2p": 28, "La 4f": 9, "Se 4p": 7, "La 5d": 2, "the rest": 4}, "shares_of_the_lowest_empty_state_percent": {"La 5d": 90, "La 4f": 3, "N 2p": 2, "Te 5p": 1, "the rest": 4}}, "structure": {"cell": {"a": 16.084, "b": 4.196, "c": 7.754, "beta": 110.34}, "sites": [["La", "4i", 0.2117, 0, 0.155], ["La", "4i", 0.4591, 0, 0.2396], ["N", "4i", 0.3265, 0, 0.0234], ["Te", "4i", 0.1318, 0, 0.5354], ["Se", "2a", 0, 0, 0]], "relaxed_in": "r²SCAN+rVV10", "starting_structure": "a calculated one from the Alexandria database"}, "ground_state": {"method": "r²SCAN+rVV10", "program": "our DFT code", "energy_above_hull_meV_per_atom": 5, "magnetic_order": "none"}, "run_times": {"this_property": ["Our DFT code, r²SCAN+rVV10 single point with density of states (9 atoms, 196 k-points, 1,568-point k-mesh for the density of states): 45 s on 16 vCPUs (AMD EPYC)."]}}